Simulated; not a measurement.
{"material": "amorphous Ga₀.₉Hf₀.₁O₁.₅₅ on Ge₇Sn", "family": "amorphous insulators on silicon, germanium and other cubic channels", "design": {"channel": "Ge7Sn", "host": "Ga", "guest": "Hf", "share": 0.1, "nitrogen": 0}, "what": "one cell of amorphous Ga₀.₉Hf₀.₁O₁.₅₅", "formula": "Ga42Hf5O73", "method": "Quenched from the melt with the learned potential PET-MAD, which also gave the vibrations, and relaxed with its cell in r²SCAN (our DFT code). The gap with vibrations is from one snapshot, so its difference from the gap at rest is noisy. A gap is at Γ. It passes over one filled level for every 20 anions, and up to as many empty ones that are spread over fewer than ten atoms. The optical permittivity is from r²SCAN in VASP.", "check_against_measurements": {"summary": "This method failed its check, against internal photoemission from one group on 12 channels and photoemission from seven groups on silicon. Between channels, a change in the insulator's conduction edge over the channel's valence edge was 0.68 eV off (root mean square), where 0.5 was allowed and predicting no change gives 0.70. A change of insulator was 0.69 eV off for electrons, against 0.64, and 0.87 for holes, against 0.92. Without silica, both were about twice as far off as predicting no change. Against internal photoemission, the conduction edges of insulators other than silica lay 0.5 eV too low on silicon, on average, and 0.5 eV too high on germanium. Barriers for holes were 0.7 eV too high on average, and Al₂O₃'s and HfO₂'s on silicon 0.9 to 2.3 eV too high. Nine of the alloy channels weren't compared, SiGe among them. The channel's gap, which the barrier for electrons subtracts, is unchecked, as are the density, the permittivity and the bonds.", "properties": {}}, "caveats": ["By our own rule, a cell is partly crystallised if its cations' strongest Bragg peak is over half a perfect crystal's. Glassy ones have 0.15 to 0.4 of it, and some lie between.", "The hybrid's gaps of these glasses can miss those of real films by about 2 eV either way. Silica's is 9.9 eV against a measured 8.9 (Afanas'ev and Stesmans, 2000)."], "quench_ps": 14.1, "partly_crystallised": false, "density_g_cm3": 5.361, "optical_permittivity_zz": 3.392, "gap_ev": {"r2scan": 2.985, "hse06": 4.13, "dielectric_dependent_pbe0": 5.322, "dielectric_dependent_pbe0_with_vibrations": 5.192}, "cations": {"Ga": {"anions_around": 4.429, "median_bond_angstrom": 1.883}, "Hf": {"anions_around": 6.0, "median_bond_angstrom": 2.105}}, "largest_force_left_ev_angstrom": 0.036, "structure_from_learned_potential": {"lattice_angstrom": [[11.551, 0.0, 0.0], [0.0, 11.551, 0.0], [0.0, 0.0, 11.551]], "sites_fractional": [["O", 0.8132, 0.5579, 0.3393], ["Ga", 0.081, 0.6411, 0.364], ["Ga", 0.0071, 0.8543, 0.4505], ["Ga", 0.8481, 0.3059, 0.4104], ["Hf", 0.3538, 0.7661, 0.2091], ["O", 0.6435, 0.6928, 0.381], ["O", 0.6023, 0.1386, 0.2927], ["O", 0.9902, 0.0646, 0.2544], ["O", 0.3627, 0.6165, 0.6413], ["Ga", 0.0366, 0.7276, 0.0871], ["O", 0.6668, 0.9683, 0.1226], ["Ga", 0.0259, 0.0972, 0.4035], ["O", 0.5199, 0.9535, 0.4358], ["O", 0.2234, 0.4237, 0.7573], ["Ga", 0.4417, 0.1806, 0.0023], ["Ga", 0.2695, 0.8707, 0.4376], ["O", 0.1785, 0.5363, 0.2826], ["Ga", 0.2879, 0.198, 0.4829], ["O", 0.3933, 0.5853, 0.1503], ["Ga", 0.5244, 0.7883, 0.4212], ["O", 0.199, 0.7159, 0.1203], ["O", 0.3699, 0.7495, 0.3917], ["O", 0.0363, 0.3371, 0.633], ["O", 0.4133, 0.1125, 0.1633], ["O", 0.2746, 0.3744, 0.4717], ["O", 0.8985, 0.1682, 0.4802], ["Ga", 0.691, 0.5504, 0.4432], ["O", 0.9738, 0.3151, 0.3054], ["Ga", 0.6411, 0.697, 0.2057], ["O", 0.2149, 0.3205, 0.2141], ["O", 0.376, 0.7718, 0.8005], ["O", 0.329, 0.9371, 0.2698], ["Ga", 0.1846, 0.3078, 0.0326], ["O", 0.394, 0.863, 0.0618], ["O", 0.6099, 0.7188, 0.0401], ["O", 0.9905, 0.6791, 0.2313], ["O", 0.8028, 0.2948, 0.9407], ["O", 0.5303, 0.7953, 0.5892], ["Ga", 0.781, 0.4617, 0.2144], ["Ga", 0.5054, 0.4689, 0.1227], ["O", 0.291, 0.023, 0.4868], ["O", 0.8335, 0.1761, 0.7229], ["Ga", 0.6631, 0.1314, 0.1446], ["Ga", 0.7438, 0.5463, 0.737], ["Ga", 0.4932, 0.697, 0.7082], ["O", 0.3954, 0.9955, 0.6938], ["Ga", 0.9745, 0.6815, 0.8019], ["Ga", 0.1307, 0.5153, 0.8672], ["Ga", 0.8591, 0.7159, 0.3224], ["O", 0.5774, 0.4343, 0.4355], ["O", 0.0066, 0.42, 0.8559], ["O", 0.0342, 0.2621, 0.0551], ["O", 0.5945, 0.2123, 0.0243], ["Ga", 0.1556, 0.2738, 0.7379], ["O", 0.0225, 0.6427, 0.9531], ["O", 0.6877, 0.3917, 0.747], ["Ga", 0.9125, 0.923, 0.9089], ["Ga", 0.6849, 0.1722, 0.6596], ["O", 0.4942, 0.3513, 0.2269], ["O", 0.5231, 0.8007, 0.2319], ["O", 0.0753, 0.1251, 0.6999], ["O", 0.0688, 0.5106, 0.4686], ["Ga", 0.607, 0.3969, 0.5984], ["Ga", 0.2337, 0.556, 0.1348], ["O", 0.9887, 0.064, 0.909], ["Ga", 0.9625, 0.2067, 0.1781], ["Ga", 0.9557, 0.1982, 0.6269], ["O", 0.2198, 0.8394, 0.5991], ["O", 0.1962, 0.4714, 0.0086], ["O", 0.8322, 0.4135, 0.5231], ["O", 0.916, 0.8236, 0.7927], ["Hf", 0.1347, 0.3776, 0.3607], ["O", 0.2719, 0.1989, 0.6411], ["Ga", 0.254, 0.7274, 0.7035], ["O", 0.9004, 0.582, 0.6941], ["Ga", 0.865, 0.161, 0.8845], ["Ga", 0.6483, 0.3198, 0.8913], ["O", 0.8226, 0.1255, 0.1413], ["Hf", 0.3244, 0.4484, 0.621], ["Hf", 0.8496, 0.9468, 0.1877], ["O", 0.3522, 0.3012, 0.047], ["O", 0.569, 0.4507, 0.9722], ["Ga", 0.4595, 0.0512, 0.321], ["O", 0.6065, 0.1829, 0.8048], ["Ga", 0.3625, 0.2637, 0.2173], ["Ga", 0.1504, 0.0708, 0.9226], ["O", 0.9469, 0.8684, 0.0607], ["Ga", 0.3799, 0.9315, 0.8436], ["O", 0.4036, 0.1986, 0.3731], ["Ga", 0.5141, 0.9561, 0.5986], ["O", 0.7784, 0.0205, 0.905], ["O", 0.366, 0.0591, 0.9452], ["O", 0.7398, 0.3246, 0.2933], ["O", 0.1414, 0.2047, 0.4168], ["Ga", 0.5587, 0.8709, 0.0484], ["O", 0.9504, 0.707, 0.4609], ["O", 0.6422, 0.5383, 0.1777], ["Ga", 0.9638, 0.4773, 0.5877], ["O", 0.1318, 0.6434, 0.7594], ["O", 0.5442, 0.918, 0.8919], ["O", 0.6597, 0.5592, 0.5978], ["O", 0.21, 0.9594, 0.8177], ["Ga", 0.8915, 0.4351, 0.9597], ["O", 0.6104, 0.6416, 0.7953], ["O", 0.4638, 0.3787, 0.6603], ["Ga", 0.5869, 0.2928, 0.3555], ["O", 0.8857, 0.8908, 0.3482], ["O", 0.6466, 0.2492, 0.5307], ["Ga", 0.6395, 0.0238, 0.8299], ["O", 0.0579, 0.9866, 0.5156], ["O", 0.7873, 0.5522, 0.8993], ["O", 0.8919, 0.4595, 0.1118], ["Ga", 0.3106, 0.9973, 0.1073], ["O", 0.1653, 0.0287, 0.0729], ["Hf", 0.2105, 0.0182, 0.6487], ["Ga", 0.6402, 0.5972, 0.946], ["O", 0.6487, 0.0123, 0.6658], ["O", 0.1421, 0.7961, 0.3736], ["O", 0.7771, 0.7773, 0.1994], ["O", 0.1878, 0.2238, 0.8877]]}, "structure_after_r2scan": {"lattice_angstrom": [[11.758, 0.003, -0.119], [0.003, 11.246, -0.286], [-0.119, -0.286, 11.694]], "sites_fractional": [["O", 0.8098, 0.5568, 0.3311], ["Ga", 0.074, 0.643, 0.3669], ["Ga", 0.9983, 0.8615, 0.4611], ["Ga", 0.8558, 0.3125, 0.3986], ["Hf", 0.3606, 0.775, 0.2025], ["O", 0.6434, 0.6879, 0.384], ["O", 0.6038, 0.1302, 0.2866], ["O", 0.991, 0.0578, 0.2491], ["O", 0.3518, 0.5947, 0.6516], ["Ga", 0.0375, 0.7303, 0.096], ["O", 0.6692, 0.9641, 0.1145], ["Ga", 0.0279, 0.0957, 0.3968], ["O", 0.5188, 0.9518, 0.4401], ["O", 0.219, 0.4255, 0.777], ["Ga", 0.447, 0.1947, 0.0071], ["Ga", 0.2632, 0.8533, 0.4572], ["O", 0.1762, 0.5395, 0.2881], ["Ga", 0.2879, 0.1861, 0.4748], ["O", 0.3926, 0.5855, 0.1499], ["Ga", 0.52, 0.7806, 0.4186], ["O", 0.1971, 0.7233, 0.1301], ["O", 0.3629, 0.7517, 0.3832], ["O", 0.0253, 0.3459, 0.6361], ["O", 0.4156, 0.1275, 0.153], ["O", 0.2759, 0.3757, 0.4704], ["O", 0.9044, 0.1753, 0.4695], ["Ga", 0.701, 0.5488, 0.4472], ["O", 0.9802, 0.3171, 0.302], ["Ga", 0.6372, 0.6928, 0.2062], ["O", 0.2262, 0.3206, 0.2129], ["O", 0.3754, 0.7736, 0.7972], ["O", 0.3422, 0.9504, 0.2569], ["Ga", 0.1885, 0.3128, 0.0465], ["O", 0.406, 0.8613, 0.057], ["O", 0.6084, 0.7164, 0.0413], ["O", 0.9875, 0.6816, 0.2339], ["O", 0.8061, 0.2937, 0.9264], ["O", 0.509, 0.785, 0.586], ["Ga", 0.7714, 0.4585, 0.2045], ["Ga", 0.4924, 0.4528, 0.1091], ["O", 0.2834, 0.0144, 0.4903], ["O", 0.8387, 0.1617, 0.7076], ["Ga", 0.665, 0.1311, 0.1388], ["Ga", 0.7431, 0.5515, 0.7369], ["Ga", 0.4858, 0.6841, 0.7045], ["O", 0.3959, 0.0051, 0.6933], ["Ga", 0.9765, 0.6835, 0.8059], ["Ga", 0.1326, 0.5274, 0.8831], ["Ga", 0.8555, 0.7165, 0.3233], ["O", 0.5866, 0.4315, 0.438], ["O", 0.0147, 0.4127, 0.8652], ["O", 0.0426, 0.2567, 0.0619], ["O", 0.6017, 0.2106, 0.0195], ["Ga", 0.1133, 0.3006, 0.7785], ["O", 0.0207, 0.642, 0.9573], ["O", 0.6942, 0.391, 0.7391], ["Ga", 0.908, 0.9231, 0.92], ["Ga", 0.6886, 0.1617, 0.6494], ["O", 0.5012, 0.3532, 0.2338], ["O", 0.5241, 0.7975, 0.2444], ["O", 0.0781, 0.1451, 0.7126], ["O", 0.0647, 0.5115, 0.4675], ["Ga", 0.6073, 0.396, 0.596], ["Ga", 0.2362, 0.561, 0.1483], ["O", 0.9878, 0.0637, 0.9086], ["Ga", 0.9644, 0.2025, 0.1745], ["Ga", 0.9602, 0.1944, 0.6182], ["O", 0.217, 0.8373, 0.6092], ["O", 0.1877, 0.4767, 0.0222], ["O", 0.8293, 0.4264, 0.5098], ["O", 0.9111, 0.8235, 0.799], ["Hf", 0.1406, 0.3793, 0.3616], ["O", 0.2741, 0.212, 0.6308], ["Ga", 0.2527, 0.7189, 0.7058], ["O", 0.9, 0.5812, 0.6996], ["Ga", 0.865, 0.1553, 0.8673], ["Ga", 0.6526, 0.3204, 0.8796], ["O", 0.8225, 0.1238, 0.1442], ["Hf", 0.3179, 0.4102, 0.6368], ["Hf", 0.8448, 0.9453, 0.1934], ["O", 0.3733, 0.3333, 0.0464], ["O", 0.5703, 0.4437, 0.9609], ["Ga", 0.4674, 0.0436, 0.3195], ["O", 0.6147, 0.1805, 0.7939], ["Ga", 0.3712, 0.2673, 0.2327], ["Ga", 0.1463, 0.0728, 0.9261], ["O", 0.9409, 0.8671, 0.0666], ["Ga", 0.3815, 0.938, 0.8365], ["O", 0.4054, 0.1915, 0.3744], ["Ga", 0.5079, 0.9516, 0.5985], ["O", 0.7778, 0.0204, 0.9001], ["O", 0.3749, 0.065, 0.9449], ["O", 0.7428, 0.3195, 0.2858], ["O", 0.1461, 0.2003, 0.4053], ["Ga", 0.563, 0.8705, 0.031], ["O", 0.9427, 0.7094, 0.4636], ["O", 0.634, 0.5306, 0.1662], ["Ga", 0.9601, 0.4843, 0.5824], ["O", 0.1304, 0.6492, 0.7715], ["O", 0.546, 0.9173, 0.881], ["O", 0.6629, 0.5657, 0.5995], ["O", 0.2134, 0.9705, 0.8133], ["Ga", 0.8891, 0.4371, 0.9561], ["O", 0.6044, 0.6406, 0.7969], ["O", 0.471, 0.3758, 0.6623], ["Ga", 0.5975, 0.2896, 0.3531], ["O", 0.8833, 0.8974, 0.3544], ["O", 0.6481, 0.2413, 0.5269], ["Ga", 0.6419, 0.0201, 0.8221], ["O", 0.0511, 0.0023, 0.5253], ["O", 0.7866, 0.5549, 0.8987], ["O", 0.884, 0.4541, 0.1078], ["Ga", 0.3213, 0.0028, 0.0963], ["O", 0.1737, 0.0141, 0.0646], ["Hf", 0.2139, 0.0346, 0.6543], ["Ga", 0.6371, 0.5923, 0.943], ["O", 0.648, 0.9995, 0.6605], ["O", 0.1305, 0.8005, 0.3874], ["O", 0.7717, 0.7752, 0.2039], ["O", 0.1925, 0.2281, 0.9028]]}, "run_times": ["r²SCAN and HSE06 on the channel's crystal in our DFT code (8 atoms): 55 s on 16 vCPUs (Intel Xeon).", "melt, quench and vibrations of the glass with PET-MAD, 6 runs (120 atoms): 2,593 to 2,874 s each on 4 vCPUs (AMD EPYC).", "r²SCAN relaxation of the glass in our DFT code, 6 runs (120 atoms): 208 to 909 s each on 16 vCPUs (AMD EPYC, Intel Xeon).", "levels of the glass in our DFT code, once with HSE06 and twice with dielectric-dependent PBE0, 6 runs (120 atoms): 415 to 1,217 s each on 16 vCPUs (AMD EPYC, Intel Xeon).", "melt and quench of the insulator on the channel with PET-MAD, 10 runs (257 atoms): 720 to 2,070 s each on 16 vCPUs (AMD EPYC, Intel Xeon).", "r²SCAN relaxation of the stack in our DFT code, 10 runs (257 atoms): 458 to 1,048 s each on 16 vCPUs (AMD EPYC, Intel Xeon)."]}